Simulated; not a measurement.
{"material": "TiOs on α-Ga₂O₃(0001)", "family": "contacts to zinc oxide and gallium oxide", "design": {"semiconductor": "alpha-Ga2O3", "face": "(0001)", "contact": "TiOs"}, "name": "TiOs on α-Ga₂O₃(0001)", "semiconductor": "alpha-Ga2O3", "semiconductor_face": "(0001)", "contact": "TiOs", "contact_structure": "relaxed from COD 1537945", "contact_space_group": "Pm-3m", "spin": "none, so any magnetic order is left out", "terminating_element": null, "segregated_element": null, "method": "Periodic cells of alternating semiconductor and contact, each with two interfaces and its own orientation of the contact, which takes the strain. The learned potential PET-MAD chose each cell's endings and arrangement. Our DFT code then relaxed all but the semiconductor's middle in r²SCAN (PAW, 480 eV). A barrier joins r²SCAN's Fermi level to the bulk's HSE06 band edges through the electrostatic potential in that middle, with spin–orbit coupling in the valence edge. It and the interface energy are means of the cell's two interfaces. The interface energy is against the bulk semiconductor and the strained contact, whose strain energy is the learned potential's, at the chemical potentials given, which are in the middle of any range that is left free, and against the pure element for any added atoms. That with no reservoir has each cell at the potentials that favour it least, of those that the two crystals allow. A relaxation has settled once its forces are under 0.12 eV/Å and the next step promises under 0.03 eV, or once they are under 0.35 eV/Å and two steps have gained under 0.03 eV.", "check_against_measurements": {"summary": "This method failed its comparison with measurements on such contacts. Against published electron barriers of 28 contacts on ZnO and β-Ga₂O₃, it was 0.57 eV off (root mean square), and 0.28 eV too low on average. The difference between two contacts was 0.75 eV off, which is worse than the 0.25 eV of predicting none, as it makes barriers vary with the metal far more than measured ones do. Compounds and interface energies are unchecked. That comparison came before the search was made to favour stoichiometric faces, and a rerun of most of its cases was still worse than predicting none. The calculated gaps of ZnO and β-Ga₂O₃ are only 2.50 and 4.19 eV, against a measured 3.35 (as quoted in Allen's thesis, University of Canterbury, 2008) and 4.88 (as quoted by Mock et al., Physical Review B 96, 245205, 2017), so hole barriers are probably too low. So these values are this method's, and aren't known to be a real contact's.", "properties": {}}, "notes": ["every interface is clean and at 0 K; the search lets the outer 3 to 4 Å of each crystal mix, which for a reactive metal can take up most or all of the contact, as that may be only 11 Å thick", "the search is short and can miss the lowest arrangement, and the barriers have no image lowering or band bending", "the k-mesh is shifted to leave out the zone's centre, so states at a band's very edge aren't sampled; a negative barrier means that the Fermi level lies in the band, and its size is rough", "VASP supplied the band edges' small steps from the k-mesh to the true extrema, and the spin–orbit shift", "in choosing the cells, any more or less O than a stoichiometric face has was priced at whichever end of the semiconductor's range of chemical potentials favours it least"], "caution": "Some of these results are doubtful; see the notes after them.", "electron_barrier_eV": 0.04, "hole_barrier_eV": 4.58, "hse06_band_gap_eV": 4.62, "interface_energy_J_per_m2": 0.96, "interface_energy_with_no_reservoir_J_per_m2": 1.67, "values_are": "means over the cells", "cells_without_a_result": 0, "barrier_standard_error_eV": 0.27, "barrier_standard_error_is": "from the 0.27 eV by which such a contact's cells usually scatter", "chemical_potentials_against_the_elements_eV": {"Ga": -2.59, "O": -1.72, "Ti": -0.81, "Os": -0.81}, "cells": [{"contact_face": "(111)", "contact_strains_percent": [-0.9, -0.9], "area_angstrom2": 64.5, "formula": "Ga60O90Os28Ti35", "electron_barrier_eV": 0.04, "hole_barrier_eV": 4.58, "interface_energy_J_per_m2": 0.96, "rough_electron_barriers_at_the_semiconductors_upper_and_lower_faces_from_the_field_in_its_middle_eV": [0.29, -0.21], "depth_of_the_deepest_atom_whose_bonding_differs_from_the_bulks_angstrom": 3.7, "k_mesh": [4, 4, 1], "largest_force_eV_per_angstrom": 0.102, "relaxation_settled": true, "thickest_mixed_layer_angstrom": 1.7, "contact_atoms": 63, "contact_atoms_over_3.6_angstrom_from_the_semiconductors": 33, "structure_from_the_learned_potential": {"lattice_angstrom": [[0.0, 8.633, 0.0], [-7.476, -4.317, 0.0], [3.533, 4.699, 37.856]], "species": ["Os", "Os", "Os", "Os", "Ti", "Ti", "Ti", "Ti", "Os", "Os", "Os", "Os", "Ga", "Ti", "Ti", "Ti", "Ga", "Ti", "Ti", "Ti", "Ga", "O", "O", "O", "O", "O", "O", "O", "O", "O", "Ga", "Ga", "Ga", "Ga", "Ga", "Ga", "O", "O", "O", "O", "O", "O", "O", "O", "O", "Ga", "Ga", "Ga", "Ga", "Ga", "Ga", "O", "O", "O", "O", "O", "O", "O", "O", "O", "Ga", "Ga", "Ga", "Ga", "Ga", "Ga", "O", "O", "O", "O", "O", "O", "O", "O", "O", "Ga", "Ga", "Ga", "Ga", "Ga", "Ga", "O", "O", "O", "O", "O", "O", "O", "O", "O", "Ga", "Ga", "Ga", "Ga", "Ga", "Ga", "O", "O", "O", "O", "O", "O", "O", "O", "O", "Ga", "Ga", "Ga", "Ga", "Ga", "Ga", "O", "O", "O", "O", "O", "O", "O", "O", "O", "Ga", "Ga", "Ga", "Ga", "Ga", "Ga", "O", "O", "O", "O", "O", "O", "O", "O", "O", "Ga", "Ga", "Ga", "Ga", "Ga", "Ga", "O", "O", "O", "O", "O", "O", "O", "O", "O", "Ga", "Ga", "Ga", "Ga", "Ga", "Ga", "O", "O", "O", "O", "O", "O", "O", "O", "O", "Ga", "Ti", "Ti", "Ti", "Ga", "Ti", "Ti", "Ga", "Os", "Os", "Os", "Os", "Ti", "Ti", "Ti", "Ti", "Os", "Os", "Os", "Os", "Ti", "Ti", "Ti", "Ti", "Os", "Os", "Os", "Os", "Ti", "Ti", "Ti", "Ti", "Os", "Os", "Os", "Os", "Ti", "Ti", "Ti", "Ti", "Os", "Os", "Os", "Os", "Ti", "Ti", "Ti", "Ti"], "cartesian_positions_angstrom": [[-4.702, 2.436, -14.302], [-0.956, 0.278, -14.228], [-0.995, 4.615, -14.221], [-4.679, -1.862, -14.195], [-7.176, 2.442, -13.356], [-7.192, -1.871, -13.31], [-3.445, 0.288, -13.312], [-3.481, 4.611, -13.306], [-2.196, 2.429, -12.494], [-6.076, 0.264, -12.414], [-5.881, 4.628, -12.423], [-2.159, 6.797, -12.362], [-4.619, 2.223, -11.782], [-0.759, 0.312, -11.6], [-4.654, -1.742, -11.541], [-1.145, 4.576, -11.511], [-7.013, -1.559, -10.47], [-6.775, 2.147, -10.46], [-4.518, 4.22, -10.198], [-2.339, 2.068, -10.046], [-2.377, 7.154, -9.887], [-0.632, 1.191, -9.662], [-1.106, 3.812, -9.628], [-5.471, -1.531, -9.316], [-3.324, 5.654, -9.056], [-3.129, 0.346, -8.995], [-0.677, 7.125, -9.012], [-3.484, 3.011, -8.967], [-6.139, 1.26, -8.926], [-5.751, 4.401, -8.892], [-4.94, -0.008, -8.283], [0.002, 0.077, -8.147], [-2.367, 4.312, -8.083], [-4.928, -2.851, -7.699], [-7.321, 1.513, -7.456], [-2.612, 1.339, -7.315], [-1.684, 2.906, -6.893], [-4.156, -1.288, -6.89], [-6.7, -2.936, -6.875], [-1.616, 5.612, -6.833], [-1.475, -0.014, -6.775], [-6.487, -0.052, -6.766], [-4.34, 1.345, -6.746], [-3.935, 4.384, -6.7], [-6.684, 3.082, -6.699], [0.024, 2.859, -5.922], [-2.49, -1.466, -5.912], [-4.96, 2.96, -5.892], [-5.019, 0.017, -5.324], [-7.466, -4.331, -5.277], [-2.505, 4.34, -5.252], [-3.251, -0.102, -4.575], [-0.765, 1.566, -4.557], [-3.45, 2.866, -4.539], [-5.723, 4.211, -4.511], [-3.244, 5.915, -4.524], [-5.95, -1.455, -4.535], [-0.766, 4.184, -4.545], [-5.756, 1.589, -4.513], [-0.986, 7.178, -4.531], [-2.492, 1.439, -3.657], [-4.984, -2.878, -3.657], [0.0, 5.755, -3.657], [0.0, 2.878, -3.064], [-2.492, -1.439, -3.064], [-4.984, 2.878, -3.064], [-6.72, 0.128, -2.24], [-1.736, 2.75, -2.24], [-6.498, -2.878, -2.24], [-1.736, 0.128, -2.24], [-4.228, -1.567, -2.24], [-1.513, 5.755, -2.24], [-4.228, 4.445, -2.24], [-6.72, 2.75, -2.24], [-4.005, 1.439, -2.24], [-4.984, 0.0, -1.417], [-7.476, -4.316, -1.417], [-2.492, 4.316, -1.417], [-2.492, 1.439, -0.823], [-4.984, 5.755, -0.823], [-7.476, 1.439, -0.823], [-0.757, 1.311, 0.0], [-5.741, -1.311, 0.0], [-0.979, 4.316, 0.0], [-3.249, 5.627, 0.0], [-0.757, 7.322, 0.0], [-3.471, 0.0, 0.0], [-5.741, 1.311, 0.0], [-3.249, 3.006, 0.0], [-5.963, 4.316, 0.0], [0.0, 2.878, 0.823], [-2.492, -1.439, 0.823], [-4.984, 2.878, 0.823], [-4.984, 0.0, 1.417], [-7.476, -4.316, 1.417], [-2.492, 4.316, 1.417], [-4.228, 1.567, 2.24], [-6.72, -0.128, 2.24], [-4.005, -1.439, 2.24], [-6.72, -2.75, 2.24], [-1.736, -0.128, 2.24], [-6.498, 2.878, 2.24], [-1.736, 5.884, 2.24], [-4.228, 4.188, 2.24], [-1.513, 2.878, 2.24], [-2.492, 1.439, 3.064], [-4.984, -2.878, 3.064], [0.0, 5.755, 3.064], [0.0, 2.878, 3.657], [-2.492, -1.439, 3.657], [-4.984, 2.878, 3.657], [-5.737, -1.579, 4.526], [-3.25, 0.12, 4.523], [-5.964, 1.454, 4.496], [-0.771, 7.067, 4.509], [-5.735, 4.44, 4.523], [-0.974, 1.438, 4.513], [-3.257, 2.747, 4.529], [-0.759, 4.434, 4.506], [-3.473, 5.762, 4.539], [-4.999, 0.01, 5.286], [-7.474, -4.32, 5.295], [-2.491, 4.312, 5.319], [-2.49, 1.442, 5.894], [-4.979, -2.885, 5.9], [-0.012, 5.742, 5.874], [-6.773, 3.004, 6.731], [-6.713, -3.016, 6.783], [-1.523, 0.022, 6.766], [-1.748, 2.984, 6.784], [-6.473, 0.021, 6.709], [-4.192, -1.343, 6.84], [-1.744, 5.562, 6.765], [-4.208, 1.304, 6.77], [-4.02, 4.301, 6.831], [-7.468, -1.402, 7.496], [-5.049, 2.844, 7.512], [-2.424, 7.154, 7.476], [-7.554, 4.308, 8.156], [-2.514, 4.224, 8.207], [-4.914, 0.049, 8.149], [-0.73, 1.534, 9.085], [-1.064, 7.158, 8.929], [-5.757, 4.094, 8.932], [-5.985, -1.375, 8.868], [-0.763, 4.19, 8.993], [-5.725, 1.566, 8.981], [-3.338, -0.045, 9.249], [-3.347, 5.802, 9.16], [-3.412, 2.829, 9.2], [-5.148, 5.729, 9.433], [-0.006, 5.754, 9.784], [-2.372, 1.425, 10.156], [-7.431, -1.466, 10.358], [-4.92, 2.834, 10.384], [-2.652, -1.441, 10.372], [-1.634, -0.081, 11.306], [-6.166, -2.782, 11.042], [-1.486, 5.893, 11.226], [-6.666, 2.78, 11.094], [-6.62, 0.07, 11.143], [-1.566, 2.789, 11.321], [-4.099, 4.064, 11.716], [-4.133, 1.524, 11.639], [-4.033, -1.416, 11.869], [-2.117, 4.374, 12.176], [-5.216, 0.116, 12.275], [-0.508, 7.422, 12.282], [-5.289, 5.317, 12.586], [-0.058, 0.822, 13.926], [-3.807, 2.652, 13.45], [-3.507, -1.488, 13.788], [-7.393, 0.639, 13.959], [-6.037, -1.498, 14.622], [-2.44, 4.994, 14.566], [-6.128, 2.854, 14.535], [-2.464, 0.645, 14.71], [-1.183, 2.84, 15.391], [-4.941, 0.682, 15.416], [-4.904, 4.954, 15.472], [-1.114, 7.142, 15.452], [-3.663, 2.839, 16.341], [-7.39, 4.992, 16.469], [-3.651, 7.114, 16.422], [-7.415, 0.669, 16.47], [-2.422, 4.971, 17.304], [-6.14, 2.827, 17.284], [-2.431, 0.676, 17.256], [-6.155, -1.488, 17.295], [-1.167, 7.141, 18.202], [-4.904, 4.978, 18.21], [-1.176, 2.825, 18.186], [-4.909, 0.669, 18.191], [-3.66, 2.819, 19.089], [-7.404, 0.667, 19.106], [-3.661, 7.146, 19.093], [-7.411, 4.987, 19.101], [-2.418, 4.978, 20.013], [-6.15, 2.825, 20.008], [-2.42, 0.67, 20.005], [-6.155, -1.491, 20.008], [-4.908, 0.666, 20.9], [-1.171, 2.828, 20.908], [-4.911, 4.988, 20.904], [-1.176, 7.141, 20.892], [-3.658, 2.827, 21.827], [-7.398, 0.663, 21.826], [-3.663, 7.14, 21.813], [-7.405, 4.99, 21.82], [-6.157, -1.487, 22.712], [-2.414, 0.68, 22.699], [-6.15, 2.83, 22.678], [-2.425, 4.97, 22.713]]}, "structure_relaxed_in_r2scan": {"lattice_angstrom": [[0.0, 8.633, 0.0], [-7.476, -4.317, 0.0], [3.441, 4.759, 37.75]], "species": ["Os", "Os", "Os", "Os", "Ti", "Ti", "Ti", "Ti", "Os", "Os", "Os", "Os", "Ga", "Ti", "Ti", "Ti", "Ga", "Ti", "Ti", "Ti", "Ga", "O", "O", "O", "O", "O", "O", "O", "O", "O", "Ga", "Ga", "Ga", "Ga", "Ga", "Ga", "O", "O", "O", "O", "O", "O", "O", "O", "O", "Ga", "Ga", "Ga", "Ga", "Ga", "Ga", "O", "O", "O", "O", "O", "O", "O", "O", "O", "Ga", "Ga", "Ga", "Ga", "Ga", "Ga", "O", "O", "O", "O", "O", "O", "O", "O", "O", "Ga", "Ga", "Ga", "Ga", "Ga", "Ga", "O", "O", "O", "O", "O", "O", "O", "O", "O", "Ga", "Ga", "Ga", "Ga", "Ga", "Ga", "O", "O", "O", "O", "O", "O", "O", "O", "O", "Ga", "Ga", "Ga", "Ga", "Ga", "Ga", "O", "O", "O", "O", "O", "O", "O", "O", "O", "Ga", "Ga", "Ga", "Ga", "Ga", "Ga", "O", "O", "O", "O", "O", "O", "O", "O", "O", "Ga", "Ga", "Ga", "Ga", "Ga", "Ga", "O", "O", "O", "O", "O", "O", "O", "O", "O", "Ga", "Ga", "Ga", "Ga", "Ga", "Ga", "O", "O", "O", "O", "O", "O", "O", "O", "O", "Ga", "Ti", "Ti", "Ti", "Ga", "Ti", "Ti", "Ga", "Os", "Os", "Os", "Os", "Ti", "Ti", "Ti", "Ti", "Os", "Os", "Os", "Os", "Ti", "Ti", "Ti", "Ti", "Os", "Os", "Os", "Os", "Ti", "Ti", "Ti", "Ti", "Os", "Os", "Os", "Os", "Ti", "Ti", "Ti", "Ti", "Os", "Os", "Os", "Os", "Ti", "Ti", "Ti", "Ti"], "cartesian_positions_angstrom": [[-4.576, 2.401, -14.27], [-0.838, 0.226, -14.211], [-0.873, 4.564, -14.202], [-4.555, -1.922, -14.18], [-7.044, 2.385, -13.327], [-7.076, -1.912, -13.335], [-3.332, 0.239, -13.306], [-3.357, 4.531, -13.256], [-2.041, 2.371, -12.458], [-5.914, 0.212, -12.437], [-5.801, 4.611, -12.367], [-2.028, 6.718, -12.366], [-4.455, 2.122, -11.745], [-0.748, 0.224, -11.593], [-4.483, -1.81, -11.588], [-0.967, 4.508, -11.439], [-6.851, -1.858, -10.634], [-6.682, 2.089, -10.482], [-4.59, 4.095, -10.184], [-2.237, 2.13, -9.999], [-2.279, 6.984, -9.91], [-0.629, 1.121, -9.64], [-1.184, 3.861, -9.586], [-5.51, -1.555, -9.234], [-3.366, 5.662, -9.019], [-3.102, 0.391, -8.958], [-0.641, 7.055, -8.949], [-3.466, 2.99, -8.884], [-6.099, 1.263, -8.871], [-5.754, 4.404, -8.786], [-4.887, -0.016, -8.372], [-0.004, 0.047, -8.129], [-2.4, 4.332, -8.075], [-4.959, -2.824, -7.728], [-7.322, 1.503, -7.461], [-2.643, 1.37, -7.339], [-1.717, 2.927, -6.82], [-4.187, -1.269, -6.842], [-6.731, -2.959, -6.795], [-1.628, 5.605, -6.776], [-1.497, 0.004, -6.744], [-6.532, -0.04, -6.694], [-4.329, 1.359, -6.661], [-3.952, 4.412, -6.641], [-6.709, 3.06, -6.637], [0.003, 2.86, -5.913], [-2.504, -1.457, -5.919], [-4.966, 2.98, -5.893], [-5.028, 0.021, -5.35], [-7.47, -4.315, -5.288], [-2.507, 4.341, -5.266], [-3.257, -0.113, -4.527], [-0.763, 1.565, -4.499], [-3.455, 2.887, -4.476], [-5.739, 4.208, -4.464], [-3.24, 5.918, -4.487], [-5.957, -1.445, -4.488], [-0.78, 4.182, -4.488], [-5.752, 1.581, -4.456], [-0.994, 7.194, -4.494], [-2.492, 1.439, -3.657], [-4.984, -2.878, -3.657], [0.0, 5.755, -3.657], [0.0, 2.878, -3.064], [-2.492, -1.439, -3.064], [-4.984, 2.878, -3.064], [-6.72, 0.128, -2.24], [-1.736, 2.75, -2.24], [-6.498, -2.878, -2.24], [-1.736, 0.128, -2.24], [-4.228, -1.567, -2.24], [-1.513, 5.755, -2.24], [-4.228, 4.445, -2.24], [-6.72, 2.75, -2.24], [-4.005, 1.439, -2.24], [-4.984, 0.0, -1.417], [-7.476, -4.316, -1.417], [-2.492, 4.316, -1.417], [-2.492, 1.439, -0.823], [-4.984, 5.755, -0.823], [-7.476, 1.439, -0.823], [-0.757, 1.311, 0.0], [-5.741, -1.311, 0.0], [-0.979, 4.316, 0.0], [-3.249, 5.627, 0.0], [-0.757, 7.322, 0.0], [-3.471, 0.0, 0.0], [-5.741, 1.311, 0.0], [-3.249, 3.006, 0.0], [-5.963, 4.316, 0.0], [0.0, 2.878, 0.823], [-2.492, -1.439, 0.823], [-4.984, 2.878, 0.823], [-4.984, 0.0, 1.417], [-7.476, -4.316, 1.417], [-2.492, 4.316, 1.417], [-4.228, 1.567, 2.24], [-6.72, -0.128, 2.24], [-4.005, -1.439, 2.24], [-6.72, -2.75, 2.24], [-1.736, -0.128, 2.24], [-6.498, 2.878, 2.24], [-1.736, 5.884, 2.24], [-4.228, 4.188, 2.24], [-1.513, 2.878, 2.24], [-2.492, 1.439, 3.064], [-4.984, -2.878, 3.064], [0.0, 5.755, 3.064], [0.0, 2.878, 3.657], [-2.492, -1.439, 3.657], [-4.984, 2.878, 3.657], [-5.736, -1.573, 4.482], [-3.26, 0.125, 4.484], [-5.964, 1.442, 4.459], [-0.767, 7.067, 4.478], [-5.736, 4.445, 4.485], [-0.98, 1.434, 4.482], [-3.254, 2.75, 4.492], [-0.77, 4.439, 4.474], [-3.476, 5.749, 4.492], [-5.002, 0.005, 5.3], [-7.471, -4.32, 5.316], [-2.498, 4.311, 5.335], [-2.496, 1.433, 5.898], [-4.983, -2.884, 5.901], [-0.023, 5.747, 5.89], [-6.749, 2.998, 6.686], [-6.729, -3.008, 6.726], [-1.537, 0.004, 6.73], [-1.756, 2.984, 6.744], [-6.495, 0.008, 6.665], [-4.192, -1.328, 6.761], [-1.763, 5.586, 6.719], [-4.221, 1.303, 6.732], [-4.017, 4.297, 6.782], [-7.484, -1.408, 7.519], [-5.04, 2.844, 7.538], [-2.454, 7.159, 7.528], [-7.565, 4.302, 8.173], [-2.511, 4.217, 8.223], [-4.925, 0.043, 8.149], [-0.758, 1.536, 9.038], [-1.032, 7.136, 8.878], [-5.767, 4.112, 8.892], [-5.975, -1.391, 8.824], [-0.756, 4.195, 8.932], [-5.737, 1.559, 8.935], [-3.31, -0.112, 9.155], [-3.335, 5.822, 9.091], [-3.443, 2.811, 9.124], [-5.136, 5.731, 9.439], [0.003, 5.749, 9.825], [-2.397, 1.39, 10.226], [-7.438, -1.496, 10.361], [-4.921, 2.833, 10.395], [-2.63, -1.458, 10.389], [-1.673, -0.097, 11.261], [-6.18, -2.804, 10.984], [-1.486, 5.854, 11.159], [-6.663, 2.763, 11.069], [-6.609, 0.05, 11.066], [-1.576, 2.798, 11.274], [-4.086, 4.075, 11.66], [-4.089, 1.52, 11.576], [-4.058, -1.444, 11.844], [-2.097, 4.387, 12.187], [-5.224, 0.112, 12.262], [-0.468, 7.439, 12.352], [-5.248, 5.37, 12.556], [-0.037, 0.866, 13.852], [-3.794, 2.651, 13.418], [-3.468, -1.453, 13.763], [-7.362, 0.656, 13.922], [-6.019, -1.476, 14.592], [-2.424, 5.026, 14.549], [-6.1, 2.863, 14.532], [-2.448, 0.677, 14.666], [-1.154, 2.859, 15.312], [-4.908, 0.7, 15.398], [-4.881, 4.986, 15.417], [-1.074, 7.184, 15.383], [-3.636, 2.857, 16.323], [-7.36, 5.016, 16.418], [-3.616, 7.144, 16.381], [-7.38, 0.689, 16.426], [-2.391, 4.999, 17.246], [-6.105, 2.851, 17.245], [-2.393, 0.695, 17.21], [-6.12, -1.473, 17.248], [-1.138, 7.163, 18.15], [-4.878, 4.999, 18.156], [-1.144, 2.847, 18.14], [-4.882, 0.686, 18.145], [-3.622, 2.84, 19.017], [-7.373, 0.684, 19.05], [-3.626, 7.167, 19.033], [-7.379, 5.006, 19.041], [-2.389, 4.999, 19.946], [-6.119, 2.842, 19.944], [-2.391, 0.689, 19.946], [-6.122, -1.472, 19.952], [-4.878, 0.683, 20.836], [-1.14, 2.839, 20.835], [-4.879, 5.004, 20.838], [-1.142, 7.161, 20.821], [-3.63, 2.843, 21.749], [-7.373, 0.678, 21.752], [-3.633, 7.157, 21.744], [-7.375, 5.006, 21.75], [-6.123, -1.485, 22.624], [-2.383, 0.681, 22.619], [-6.124, 2.848, 22.588], [-2.391, 4.991, 22.618]]}}], "notes_on_the_results": {"notes": ["at electron barriers under 0.27 eV the Fermi level is inside r²SCAN's own conduction band, whose electrons may hold the barrier up", "in its cell the two crystals have mixed, so the interface isn't abrupt: the barrier there is that of the mixed layer found, and not of the contact's own crystal and face, and the interface energy includes the heat of that reaction, as far as this thin cell and short search let it go", "the search could add or remove atoms at the chemical potentials given, as if from a reservoir, and the interface energy includes what that gained; had the two crystals been their only source, with pure elements left over, the same cells would give 1.67 J/m², or less if those elements reacted in turn"]}, "run_times": ["structure search with the learned potential PET-MAD (213 atoms): 787 s on 16 vCPUs (AMD EPYC).", "r²SCAN relaxation in our DFT code (213 atoms): 373 s on 16 vCPUs (AMD EPYC).", "r²SCAN single point in our DFT code (213 atoms): 2,339 s on 16 vCPUs (AMD EPYC)."]}